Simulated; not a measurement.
{"formula": "Cu8Zn3", "space_group": "C2/m", "property": "orbital make-up of the electronic states", "method": {"name": "r²SCAN, with Löwdin's projections of the states", "program": "our DFT code", "known_error": "In our tests on 61 crystals, our DFT code and VASP agreed within 0.05 eV on a centre and 1 point on a share nine times in ten, but another choice of orbitals often changes a share by 10 to 60% of itself, and typically moves a centre by 0.1 eV, or by 0.3 for an early metal's d and 0.7 for a metal's p."}, "notes": ["Our DFT code projects the states on free atoms' orbitals, made orthogonal by Löwdin's method, and our own script averages over energy, so counts and shares are approximate.", "A shell's centre is the mean energy of the middle 80% of its filled states, over all its element's atoms, and its marks are the means around their 10% and 90% points. Its count includes its share of the bonds, so a formally empty shell has one too.", "In our tests against measurement (in arXiv:1505.05245 and arXiv:2007.11150), r²SCAN put the d states of Zn and Cd 1.6 to 3.2 eV too high.", "Energies are from the Fermi level, and states are counted down to −12 eV, or −17 for Zn 3d. A shell may have gaps between its marks, so its centre is a mean and needn't be a level. Weight in a distant band can pull a mark far out, and the centre too.", "Densities of states are of both spins, and are converged to about 5%, except beside narrow peaks and in dips. Those at the Fermi level are averaged over about 0.1 eV, so beside a steep edge they take in its tail."], "caution": "Some of these results are doubtful; see the notes after them.", "values": {"filled_shells": {"Cu 3d": {"electrons_per_atom": 9.8, "centre_eV": -3.23, "lower_mark_eV": -4.5, "upper_mark_eV": -2.1}, "Zn 3d": {"electrons_per_atom": 10.0, "centre_eV": -7.73, "lower_mark_eV": -8.0, "upper_mark_eV": -7.1}}, "states_at_the_fermi_level_per_eV_per_atom": 0.27, "mean_states_per_eV_per_atom_in_ranges_from_the_fermi_level": {"−1.5 to 0 eV": 0.32, "−0.3 to 0 eV": 0.27, "0 to 0.3 eV": 0.27, "0 to 1.5 eV": 0.25}, "shares_at_the_fermi_level_percent": {"Cu 3d": 23, "Zn 3d": 1, "the rest": 77}, "states_at_the_fermi_level_per_eV_per_atom_of_its_element": {"Cu 3d": 0.085, "Zn 3d": 0.008}}, "structure": {"cell": {"a": 8.108, "b": 3.626, "c": 9.273, "beta": 105.17}, "sites": [["Cu", "4i", 0.1817, 0, 0.2715], ["Cu", "4i", 0.2733, 0, 0.9106], ["Cu", "4i", 0.3636, 0, 0.5466], ["Cu", "4i", 0.4551, 0, 0.1824], ["Zn", "2a", 0, 0, 0], ["Zn", "4i", 0.0938, 0, 0.6392]], "relaxed_in": "r²SCAN", "starting_structure": "a calculated one from the Alexandria database"}, "ground_state": {"method": "r²SCAN", "program": "our DFT code", "energy_above_hull_meV_per_atom": 3, "magnetic_order": "none"}, "notes_on_the_results": {"notes": ["Within 1.5 eV of the Fermi level the density of states, per eV and atom and averaged over about 0.1 eV, is highest (0.40) at −1.45 eV. Within 1.5 eV of the Fermi level it is lowest (0.22) at the upper end of that range.", "The rest of the states lies in shells that aren't named, such as most elements' outer s, or in no orbital, as between the atoms. At the Fermi level it is so large that the named shells are a poor description. Most metals' empty p shells aren't projected on, so their neighbours' counts and shares take in part of that weight."]}, "run_times": {"this_property": ["Our DFT code, r²SCAN single point with density of states (11 atoms, 484 k-points, 3,200-point k-mesh for the density of states): 60 s on 16 vCPUs (AMD EPYC)."]}}